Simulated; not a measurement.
{"formula": "HfI4", "space_group": "C2/c", "property": "point defect", "of": {"defect": "F on I's site", "site": ["I", "8f", 0.0535, 0.3658, 0.115]}, "method": {"name": "r²SCAN+rVV10 supercell at one k-point, searched from several starting structures in PBEsol, corrected for its size, and set against HSE06's band edges", "program": "VASP 6.6.1, with our DFT code for the band edges and the permittivity, and pydefect 0.10.1 for the correction"}, "notes": ["Charges from +2 to −2 were calculated, in a supercell of 60 atoms whose images lie 11.8 Å apart. There, at one mean-value k-point, away from Γ, VASP relaxed 16 defect structures with PBEsol, and then, with r²SCAN+rVV10, the best at each charge that the defect held. A relaxation stops, often at its first step in the second functional, once it is predicted to gain under 4 meV more in the first or 8 meV in the second, and that gain is counted. One that runs out of steps may have up to 50 meV left. The size correction (after Kumagai and Oba) uses a static permittivity of 5.5 to 9.0 by axis. Of three sites it is on the one that is lowest at a charge of 0, by 0.03 and 0.07 eV in PBEsol. Its other charges were started only there, and on another site its levels may differ. Of the four sites that I has, only three were calculated.", "F₂ and I₂ are taken as no richer than at 1000 K and 1 bar, and all else is at 0 K.", "An electron that might trap itself beside it wasn't sought. Only the nearest neighbours are listed, so longer bonds may be left out. HSE06 often makes so wide a gap too narrow, by a few tenths of an eV or, in the widest, by over 2 eV, so levels may lie further from one edge or both than is given, and one just inside the true gap may be missed. The edges' error also passes into the formation energies of charged states, and of those with a shallow or localised carrier.", "The remaining notes are on the crystal's structure and ground state.", "The gap of a halide in r²SCAN+rVV10 is typically 25 to 35% too narrow, by our tests.", "With spin–orbit coupling a gap in r²SCAN+rVV10 is usually too narrow, so it needn't be nearer the real one than the gap without."], "caution": "Some of these results are doubtful; see the notes after them.", "structure": {"cell": {"a": 11.801, "b": 11.813, "c": 12.918, "beta": 116.36}, "sites": [["Hf", "8f", 0.0772, 0.1385, 0.1248], ["I", "8f", 0.0535, 0.3658, 0.115], ["I", "8f", 0.0633, 0.1161, 0.6201], ["I", "8f", 0.1742, 0.1172, 0.37], ["I", "8f", 0.1898, 0.3759, 0.8645]], "relaxed_in": "r²SCAN+rVV10", "starting_structure": "a measured one from the Crystallography Open Database"}, "values": {"host_band_gap_eV": 2.86, "stable_charges": [0], "transition_levels": [], "formation_energy_with_fermi_level_at_valence_band_top_eV": {"0": 0.53}, "formation_energy_with_fermi_level_in_mid_gap_eV": 0.53, "growth_for_these_energies": {"favours_the_defect": "most", "chemical_potentials_from_elements_at_0_K_eV": {"F": -4.99, "I": -1.12}, "in_equilibrium_with": ["solid HfF₄ (structure by analogy)"]}}, "ground_state": {"method": "r²SCAN+rVV10", "program": "our DFT code", "energy_above_hull_meV_per_atom": 0, "magnetic_order": "none"}, "notes_on_the_results": {"notes": ["Aligned by the mean electrostatic potential, HSE06's valence-band top lies 0.31 eV below r²SCAN+rVV10's, and its conduction-band bottom 0.24 eV above r²SCAN+rVV10's, whose gap is 2.31 eV with the supercell's settings. These values leave out spin–orbit coupling, which narrows the ground state's gap by 0.28 eV. Unless it is said below, a deep level stays put while those edges move, so its depth changes by that edge's shift.", "At a charge of 0, it has 1 Hf at 1.88 Å, where I had 1 Hf at 2.70 Å, and lies 0.8 Å off the site. At a charge of +1 the defect has the localised hole. It is shared by two I, which close from 4.00 to 3.42 Å and hold 52% and 33% of its orbital.", "The following capture's numbers are only for information, and aren't settled, since the energy of one of its two charges isn't. At a charge of +1 the defect can capture an electron from the conduction-band bottom, which frees 2.71 eV. The atoms then move, by 7.7 amu^½ Å in mass-weighted distance, and give 0.67 eV to phonons, so the emission peaks at 2.04 eV. Of that relaxation, 0.09 eV is the correction for the cell's size, mostly for the ions' polarisation beyond it. The motion and its forces are only those within the cell. By the forces that set off that motion, the phonons' mean energy is 14 meV, and so the Huang–Rhys factor is 49. That makes the band 0.23 eV wide at half its height in the cold, and 0.45 eV at 300 K. The two states' parabolas cross 1.5 eV up, which is the classical barrier to capture without light. Any error in HSE06's gap passes into these energies.", "A hole traps itself beside it by 0.15 eV, and in the perfect crystal by 0.23 eV, so the defect hardly binds it, and the energy and levels at a charge of +1 aren't counted.", "These numbers aren't settled, and are only for information. With the Fermi level at the valence-band top, the formation energy came out at 0.38 eV at a charge of +1. A localised carrier's energy is from an orbital of the distorted cell without it, and moves with its band edge from r²SCAN to HSE06. Counted from the valence-band top, the runs put the level (+1/0) at 0.15 eV.", "The remaining notes are on the crystal's structure and ground state.", "The ground state's band edges weren't searched for again with spin–orbit coupling, so its gap with that may be too wide."], "on_the_method": {"known_error": "This sort of defect wasn't checked systematically, but donors' levels deeper than 0.1 eV were 0.4 eV from measured ones on average, and anion vacancies' 0.6 eV; formation energies were 0.5 eV off for Schottky and Frenkel pairs, nearly all in halides, and a like calculation of neutral oxygen vacancies was 0.8 eV off."}}, "run_times": {"this_property": ["Our DFT code, r²SCAN single point (20 atoms, 12 k-points): 16 s on 4 vCPUs (AMD EPYC).", "Our DFT code, r²SCAN single point (20 atoms, 75 k-points): 20 s on 16 vCPUs (AMD EPYC).", "Our DFT code, r²SCAN single point with band energies, 2 runs (20 atoms): 16 s (30 k-points, bands at 4 k-points) and 37 s (12 k-points, bands at 42 k-points) on 16 vCPUs.", "Our DFT code, r²SCAN single point with band energies (20 atoms, 12 k-points, bands at 5 k-points): 25 s on 4 vCPUs (AMD EPYC).", "Our DFT code, HSE06 single point with band energies (20 atoms, 12 k-points, bands at 1 k-point): 6.4 min on 32 vCPUs (Intel Xeon).", "Our DFT code, r²SCAN DFPT Γ-point phonons, permittivity and Born charges with their ground state (20 atoms, 24 k-points, further k-points of its own for the field's response): 4.4 min on 16 vCPUs (Intel Xeon).", "pydefect, finite-size charge corrections, 17 runs: 2 to 4 s each on 4 vCPUs, summing to 47 s.", "Its runs, timed or not, include those on the perfect crystal, and any on an element, but not those behind its hull of competing phases."]}}